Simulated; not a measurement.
{"formula": "CaFe5Si3", "space_group": "Cmcm", "property": "Bader charges", "method": {"name": "r²SCAN, with Bader's analysis of the density", "program": "our DFT code", "known_error": "In our tests on over 100 crystals, our DFT code's and VASP's mean charges of an element differed by 0.01 e in the median, and by about 0.3 e at most, in perchlorates, where our DFT code's match a calculation with all the electrons."}, "notes": ["Sites are numbered by element in the order of the structure's list, and are given only where an element's atoms differ by 0.05 e or more.", "A Bader charge is not an oxidation state: in a salt it's usually smaller, and in an alloy it also counts how the atoms share the space.", "Our own script averages the atoms' charges, and gives any maximum of the density on a bond between two like atoms of a non-metal or metalloid to those atoms.", "Electrons between the atoms, as in an electride, count as an atom's unless the density has a maximum there.", "The remaining notes are on the crystal's structure and ground state.", "r²SCAN puts the magnetic metals Cr, Fe and Co too low in energy beside many of their compounds, so one that has been made can seem unstable, most of all where that element is among its competing phases.", "r²SCAN can give a metal moments that are too large, or that the real one lacks, and can choose the wrong order."], "structure": {"cell": {"a": 3.649, "b": 12.273, "c": 11.697}, "sites": [["Ca", "4c", 0, 0.1608, 0.25], ["Fe", "4a", 0, 0, 0], ["Fe", "8f", 0, 0.1918, 0.5578], ["Fe", "8f", 0, 0.4427, 0.141], ["Si", "4c", 0, 0.8736, 0.25], ["Si", "8f", 0, 0.3796, 0.5529]], "relaxed_in": "r²SCAN", "starting_structure": "a calculated one from the Alexandria database"}, "values": {"mean_charges_e": {"Ca": 1.39, "Fe": 0.03, "Si": -0.52}, "charges_of_unlike_sites_e": {"Fe1": 0.12, "Fe2": 0.0, "Fe3": 0.02, "Si1": -0.44, "Si2": -0.56}, "mean_basin_volumes_Å3": {"Ca": 13.5, "Fe": 13.0, "Si": 17.6}}, "ground_state": {"method": "r²SCAN", "program": "our DFT code", "energy_above_hull_meV_per_atom": 68, "magnetic_order": "ferromagnetic"}, "run_times": {"this_property": ["Our DFT code, r²SCAN single point with Bader charges (18 atoms, 324 k-points, spin-polarised): 2.3 min on 16 vCPUs (Intel Xeon)."]}}